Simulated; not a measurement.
{"formula": "Hf3SnO8", "space_group": "P2", "property": "point defect", "of": {"defect": "interstitial H"}, "method": {"name": "HSE06 supercell at one k-point, with the atoms held where r²SCAN left them after a search in PBEsol, and corrected for its size", "program": "VASP 6.6.1, with our DFT code for the band gap and the permittivities, and pydefect 0.10.1 for the correction", "known_error": "Hydrogen's levels were 0.09 eV from measured ones on average in eight semiconductors, though in wide gaps it came out deep where a shallow state is also seen."}, "notes": ["Charges from +1 to −1 were calculated, in a supercell of 96 atoms whose images lie 11.3 Å apart. There, at one mean-value k-point, away from Γ, VASP relaxed eleven defect structures with PBEsol, and then, with r²SCAN, the best at each charge that the defect held. A relaxation stops, often at its first step in the second functional, once it is predicted to gain under 4 meV more in the first or 8 meV in the second, and that gain is counted. One that runs out of steps may have up to 50 meV left. The size correction (after Kumagai and Oba) uses a static permittivity of 17 to 21 by axis.", "VASP then ran HSE06 on four of the defect's structures and on the perfect cell, with the atoms held. Those are the states that were stable in r²SCAN or might become so, and the hybrid hasn't tested any other charge. The valence-band top is the perfect cell's highest level, moved by r²SCAN's step from its k-point to the true top, and the gap of 5.5 eV is HSE06's by our DFT code. These values leave out spin–orbit coupling, which hardly changes the ground state's gap.", "Only its likeliest places were calculated, so a lower one may have been missed. Only the nearest neighbours are listed, so longer bonds may be left out.", "The remaining notes are on the crystal's structure and ground state.", "The gap in r²SCAN is typically 20 to 30% too narrow, by our tests."], "caution": "Some of these results are doubtful; see the notes after them.", "structure": {"cell": {"a": 4.882, "b": 5.728, "c": 5.217, "beta": 90.51}, "sites": [["Hf", "1a", 0, 0, 0], ["Hf", "1b", 0, 0.6424, 0.5], ["Hf", "1c", 0.5, 0.4998, 0], ["Sn", "1d", 0.5, 0.1474, 0.5], ["O", "2e", 0.2208, 0.7115, 0.83], ["O", "2e", 0.231, 0.9239, 0.329], ["O", "2e", 0.2729, 0.4225, 0.3251], ["O", "2e", 0.2752, 0.2105, 0.8249]], "relaxed_in": "r²SCAN", "starting_structure": "a calculated one from the Materials Project"}, "values": {"host_band_gap_eV": 5.51, "stable_charges": null, "transition_levels": [{"charges": "+1/-1", "above_valence_band_eV": null, "below_conduction_band_eV": null}]}, "ground_state": {"method": "r²SCAN", "program": "our DFT code", "energy_above_hull_meV_per_atom": 34, "magnetic_order": "none"}, "notes_on_the_results": {"notes": ["As the Fermi level rises through the gap, the defect's charge seems to go from +1 to −1. (+1/−1) isn't settled: at a charge of 0, the study in r²SCAN, with self-interaction taken out, traps its electron, and the hybrid binds it less than that study does, and by under 0.6 eV if at all, on a structure from that study. Whatever that state's energy, the charges +1 and −1 cross 4.75 eV above the valence-band top and 0.75 eV below the conduction-band bottom, so the donor level is at least that deep. The charge of −1 may not be stable at all, since the state at a charge of 0 may lie lower.", "Counting from the valence-band top, the study from r²SCAN's energies, in the same gap, has (+1/−1) at 4.63 eV.", "At a charge of +1, it has 1 O at 1.02 Å. At a charge of −1, it has 2 Hf at 1.89 to 1.96 Å and 3 O at 2.05 to 2.18 Å.", "These further numbers aren't settled. A state at a charge of 0 isn't counted, since a carrier is bound less than in r²SCAN with its self-interaction taken out. If it is counted, then by HSE06's own states, at +1, 0 and −1, the metastable (+1/0) lies 0.48 eV below the conduction-band bottom.", "HSE06 often makes so wide a gap too narrow, by a few tenths of an eV or, in the widest, by over 2 eV, so levels may lie further from one edge or both than is given, and one just inside the true gap may be missed."]}, "run_times": {"this_property": ["Our DFT code, r²SCAN single point (12 atoms, 72 k-points): 16 s on 4 vCPUs (Intel Xeon Platinum 8488C).", "Our DFT code, HSE06 single point with band energies (12 atoms, 36 k-points, bands at 2 k-points): 48 s on 16 vCPUs (AMD EPYC).", "Our DFT code, r²SCAN single point with band energies (12 atoms, 128 k-points, bands at 4 k-points): 18 s on 4 vCPUs (Intel Xeon 6975P-C).", "Our DFT code, r²SCAN DFPT Γ-point phonons, permittivity and Born charges with their ground state (12 atoms, 72 k-points, further k-points of its own for the field's response): 28 s on 16 vCPUs (AMD EPYC).", "pydefect, finite-size charge corrections, 22 runs: 2 to 3 s each on 4 vCPUs, summing to 46 s.", "Its runs, timed or not, include those on the perfect crystal, and the semilocal search for the defect's structures."]}}